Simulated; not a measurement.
{"formula": "Ba4HfTi3O12", "space_group": "I4mm", "property": "electronic permittivity and Born charges", "method": {"name": "HSE06 perturbation theory, with the ions held, on the structure from r²SCAN", "program": "dft", "known_error": "In our tests of HSE06 on 19 crystals without moments, the electronic permittivity was typically 2% from the measured one, and at worst 35% too low."}, "notes": ["The indices and the reflectance, at normal incidence, hold well below the gap and above the vibrations, and the polarisability is by Clausius and Mossotti's relation. A single permittivity is a mean over directions, and the single index and the reflectance follow from the mean electronic permittivity. The principal indices are listed lowest first, and the birefringence is their spread.", "Tensors have x along a and y in the plane of a and b, and a Born tensor is that of the atom at its site's listed position, with a row for each direction of the field. An element's sites are numbered in the structure's order.", "The values leave out spin–orbit coupling.", "The remaining notes are on the crystal's structure and ground state.", "The gap in r²SCAN is typically 20 to 30% too narrow, by our tests."], "caution": "Some of these results are doubtful; see the notes after them.", "structure": {"cell": {"a": 8.061, "c": 8.185}, "sites": [["Ba", "8c", 0.2493, 0.2493, 0], ["Hf", "2a", 0, 0, 0.2527], ["Ti", "2a", 0, 0, 0.7507], ["Ti", "4b", 0, 0.5, 0.2377], ["O", "2a", 0, 0, 0.0001], ["O", "2a", 0, 0, 0.5129], ["O", "4b", 0, 0.5, 0.0154], ["O", "8d", 0.2496, 0, 0.7557], ["O", "8d", 0.2574, 0, 0.2584]], "relaxed_in": "r²SCAN", "starting_structure": "an ordered model of a disordered alloy, made by putting other elements into a structure from the Materials Project or the Crystallography Open Database and relaxing it with the learned potential PET-OMat"}, "values": {"electronic_permittivity": 4.82, "refractive_index": 2.2, "principal_refractive_indices": [2.159, 2.214, 2.214], "birefringence": 0.055, "reflectance_below_the_gap": 0.14, "electronic_polarisability_Å3_per_formula_unit": 35.6, "electronic_permittivity_tensor": [[4.9, 0, 0], [0, 4.9, 0], [0, 0, 4.66]], "born_charges_e": [{"site": "Ba", "mean": 2.75, "tensor": [[2.73, -0.04, 0.12], [-0.04, 2.73, 0.12], [0.1, 0.1, 2.79]]}, {"site": "Hf", "mean": 6.23, "tensor": [[6.25, 0, 0], [0, 6.25, 0], [0, 0, 6.19]]}, {"site": "Ti1", "mean": 6.53, "tensor": [[6.77, 0, 0], [0, 6.77, 0], [0, 0, 6.03]]}, {"site": "Ti2", "mean": 6.02, "tensor": [[6.62, 0, 0], [0, 6.01, 0], [0, 0, 5.41]]}, {"site": "O1", "mean": -2.99, "tensor": [[-2.1, 0, 0], [0, -2.1, 0], [0, 0, -4.75]]}, {"site": "O2", "mean": -3.01, "tensor": [[-2.06, 0, 0], [0, -2.06, 0], [0, 0, -4.91]]}, {"site": "O3", "mean": -2.73, "tensor": [[-1.9, 0, 0], [0, -1.87, 0], [0, 0, -4.41]]}, {"site": "O4", "mean": -3.08, "tensor": [[-5.33, 0, 0.11], [0, -1.99, 0], [0.1, 0, -1.92]]}, {"site": "O5", "mean": -3.0, "tensor": [[-4.89, 0, 0.13], [0, -2.1, 0], [0.17, 0, -2.01]]}]}, "ground_state": {"method": "r²SCAN", "program": "dft", "energy_above_hull_meV_per_atom": 8, "magnetic_order": "none"}, "notes_on_the_results": {"notes": ["The structure's stability wasn't tested in HSE06. In r²SCAN a vibration at Γ is imaginary, at 229i cm⁻¹."]}, "run_times": {"this_property": ["HSE06 single point (20 atoms, 3×3×3 k-mesh): 24 s on 16 vCPUs (AMD EPYC).", "HSE06 DFPT permittivity and Born charges with their ground state (20 atoms, 3×3×3 k-mesh): 4.2 min on 16 vCPUs (AMD EPYC).", "Together these used 74 vCPU-minutes."]}}